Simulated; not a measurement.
{"formula": "Ti4VRu3", "space_group": "Pmmm", "property": "electric field gradients and quadrupole couplings", "method": {"name": "r²SCAN", "program": "dft", "known_error": "In our tests on 74 crystals, none a known magnet or with a U, 83 quadrupole couplings lay typically 10% from the measured ones, but small ones can be far off, and in four salts with nearly degenerate d orbitals Fe's Mössbauer splittings were mostly 1.6 to 3 times too large."}, "notes": ["The gradients are for atoms at rest. Vzz is the tensor's principal value of largest size. A coupling is the size of eQVzz/h, for the isotope's tabulated quadrupole moment Q (Stone, IAEA, INDC(NDS)-0833, 2021). A site's number counts its element's sites in the structure's order.", "The gradients are those of the magnetic state, whose order, uneven filling of the orbitals or slight distortion can give a site a gradient or an asymmetry that the structure's symmetry forbids. Where it makes a site's atoms differ, the largest is given. An NQR line leaves out the hyperfine field of that order, which would split it.", "The remaining notes are on the crystal's structure and ground state.", "r²SCAN can give a metal moments that are too large, or that the real one lacks, and can choose the wrong order."], "caution": "Some of these results are doubtful; see the notes after them.", "values": {"sites": {"Ti1": {"Vzz_1e21_V_per_m2": -2.89, "asymmetry": 0.84, "isotope": "49Ti", "quadrupole_coupling_size_MHz": 17.3, "highest_NQR_line_MHz": 3.42}, "Ti2": {"Vzz_1e21_V_per_m2": 0.08, "asymmetry": 0.12, "isotope": "49Ti", "quadrupole_coupling_size_MHz": 0.448, "highest_NQR_line_MHz": 0.096}, "Ti3": {"Vzz_1e21_V_per_m2": -1.13, "asymmetry": 0.63, "isotope": "49Ti", "quadrupole_coupling_size_MHz": 6.73, "highest_NQR_line_MHz": 1.38}, "V": {"Vzz_1e21_V_per_m2": -2.4, "asymmetry": 0.23, "Vzz_axis": "along a", "isotope": "51V", "quadrupole_coupling_size_MHz": 3.02, "highest_NQR_line_MHz": 0.643}, "Ru1": {"Vzz_1e21_V_per_m2": -1.7, "asymmetry": 0.74, "isotope": "101Ru", "quadrupole_coupling_size_MHz": 18.9, "highest_NQR_line_MHz": 5.21}, "Ru2": {"Vzz_1e21_V_per_m2": 1.52, "asymmetry": 0.25, "isotope": "101Ru", "quadrupole_coupling_size_MHz": 16.9, "highest_NQR_line_MHz": 4.99}}}, "structure": {"cell": {"a": 3.085, "b": 4.361, "c": 8.75}, "sites": [["Ti", "1a", 0, 0, 0], ["Ti", "1c", 0, 0, 0.5], ["Ti", "2r", 0, 0.5, 0.2565], ["V", "1f", 0.5, 0.5, 0], ["Ru", "1h", 0.5, 0.5, 0.5], ["Ru", "2s", 0.5, 0, 0.2496]], "relaxed_in": "r²SCAN", "starting_structure": "a calculated one from the Alexandria database"}, "ground_state": {"method": "r²SCAN", "program": "dft", "energy_above_hull_meV_per_atom": 0, "magnetic_order": "antiferromagnetic"}, "notes_on_the_results": {"notes": ["By Löwdin's projections, V's d orbitals hold 3.91 electrons, and dxy + dx²−y² − (dxz + dyz)/2 − dz² is −0.03, with z along the axis of Vzz. These counts move charge from anions to cations, so they compare only between sites with like neighbours, and to about 0.03 electron. A positive imbalance makes Vzz more positive, but uneven p orbitals, which aren't counted, often outweigh it.", "At Ti1, Ti2, Ti3, Ru1 and Ru2, a coarser mesh of k-points may change the gradient by up to a quarter, or by 0.04 × 10²¹ V/m² where it is small.", "Where the asymmetry is near 1, Vzz's sign and axis say little."]}, "run_times": {"this_property": ["r²SCAN single point with electric field gradients, 2 runs (16 atoms, spin-polarised): 42 s (360 k-points) and 68 s (864 k-points) on 16 vCPUs (AMD EPYC).", "r²SCAN single point (16 atoms, 384 k-points, spin-polarised): 46 s on 16 vCPUs (AMD EPYC).", "Together these used 42 vCPU-minutes."]}}